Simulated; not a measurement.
{"formula": "C11H17NO2", "space_group": "P2_1", "property": "refractive index and optical absorption", "method": {"name": "r²SCAN+rVV10 by independent particles, moved to HSE06's gap, without excitons, local fields, phonons or spin–orbit coupling", "program": "dft", "known_error": "In our tests on three crystals of molecules or rare-gas atoms the refractive index was 6 to 9% too high, partly because their relaxed cells are denser than the measured ones."}, "notes": ["Local fields, which are strong in a molecule or a molecular ion, would lower the index most along its bonds, and can halve the birefringence, though they hardly changed a carbonate's.", "The onsets rest on HSE06's gap, which is too narrow in such crystals, and leave out excitons, which lower a real edge and so take back much of that error, or reverse it. In our two tests, that gap lay 0.3 and 0.4 eV above the measured edge of absorption.", "Coordinates of k are in the reciprocal axes of the conventional cell.", "The remaining notes are on the crystal's structure and ground state.", "In a crystal of molecules, the gap in r²SCAN+rVV10 was typically 35 to 45% narrower than by G₀W₀ in our tests."], "values": {"refractive_index_at_long_wavelengths": 1.68, "electronic_permittivity": 2.81, "refractive_index_at_589_nm": 1.7, "refractive_index_at_589_nm_by_polarisation": {"at 20° from a": 1.62, "along b": 1.7, "at 25° from c": 1.78}, "birefringence_at_long_wavelengths": 0.141, "birefringence_at_589_nm": 0.157, "abbe_number": 34, "onset_of_direct_absorption_at_1_per_μm_eV": 5.36, "onset_above_band_gap_eV": 0.13, "onset_of_direct_absorption_at_10_per_μm_eV": 5.56, "direct_absorption_at_589_nm_per_μm": 0, "efficiency_of_an_ideal_solar_cell_0.5_μm_thick_by_direct_absorption_percent": 0.0}, "structure": {"cell": {"a": 7.904, "b": 5.297, "c": 12.009, "beta": 94.8}, "sites": [["C", "2a", -0.0035, 0, 0.3888], ["C", "2a", 0.1088, 0.868, 0.3097], ["C", "2a", 0.1376, 0.6731, 0.957], ["C", "2a", 0.1867, 0.4171, 0.6313], ["C", "2a", 0.173, 0.8694, 0.8854], ["C", "2a", 0.2108, 0.6694, 0.0663], ["C", "2a", 0.2824, 0.0615, 0.9246], ["C", "2a", 0.2816, 0.9988, 0.306], ["C", "2a", 0.3192, 0.8627, 0.1066], ["C", "2a", 0.3546, 0.0582, 0.0342], ["C", "2a", 0.3941, 0.8664, 0.2257], ["H", "2a", 0.0042, 0.2045, 0.3769], ["H", "2a", 0.0434, 0.9595, 0.4754], ["H", "2a", 0.0458, 0.8737, 0.225], ["H", "2a", 0.0512, 0.5226, 0.9292], ["H", "2a", 0.1131, 0.8763, 0.8007], ["H", "2a", 0.1782, 0.586, 0.4113], ["H", "2a", 0.1948, 0.2099, 0.6321], ["H", "2a", 0.182, 0.5159, 0.1214], ["H", "2a", 0.2376, 0.4854, 0.7134], ["H", "2a", 0.2568, 0.1917, 0.276], ["H", "2a", 0.311, 0.2161, 0.8702], ["H", "2a", 0.3344, 0.1742, 0.4577], ["H", "2a", 0.3485, 0.8678, 0.4656], ["H", "2a", 0.4095, 0.516, 0.5699], ["H", "2a", 0.4207, 0.6741, 0.2559], ["H", "2a", 0.4404, 0.2088, 0.0634], ["H", "2a", 0.4859, 0.4694, 0.77], ["O", "2a", 0.1268, 0.6059, 0.3349], ["O", "2a", 0.2832, 0.5182, 0.5463], ["N", "2a", 0.3754, 0.019, 0.4176]], "relaxed_in": "r²SCAN+rVV10", "starting_structure": "a measured one from the Crystallography Open Database"}, "ground_state": {"method": "r²SCAN+rVV10", "program": "dft", "energy_above_hull_meV_per_atom": 129, "magnetic_order": "none"}, "notes_on_the_results": {"notes": ["Every transition is moved up by 0.85 eV, which makes the least direct gap 5.36 eV, as in HSE06. The band gap in HSE06 is 5.23 eV, and without phonons nothing is absorbed between the two.", "The transition across r²SCAN+rVV10's least direct gap, at a point near k = (0.31, 0, −0.47), is weak: its Kane energy 2|p|²/m is 0.46 eV, as a mean over polarisations. The first transition at that point whose mean Kane energy is 1 eV or more lies 0.61 eV higher.", "Some polarisation reaches 1 per μm at 5.36 eV, and at 5.55 eV all of them do, a spread of 0.19 eV. The first polarisation lies along b and the last perpendicular to the ab plane, 90° apart.", "Up to 12 eV, the mean ε₂, smoothed by 0.1 eV, has a peak of 5.5 at 6.2 eV."]}, "run_times": {"this_property": ["HSE06 single point with band energies (62 atoms, 12 k-points, bands at 9 k-points): 36 s on 16 vCPUs (AMD EPYC).", "r²SCAN+rVV10 single point with independent-particle optics (62 atoms, 36 k-points, 18-point k-mesh for the optics, 211 bands, k·p interpolation between the k-points): 33 s on 16 vCPUs (AMD EPYC).", "r²SCAN+rVV10 single point with independent-particle optics (62 atoms, 36 k-points, 1 k-point for the optics, 94 empty bands): 35 s on 16 vCPUs (AMD EPYC).", "Together these used 28 vCPU-minutes."]}}